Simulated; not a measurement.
{"formula": "LiYSiO4", "space_group": "P2_1/c", "property": "relaxed structure and formation energy", "method": {"name": "r²SCAN", "program": "dft", "known_error": "On oxides and halides in our tests, it missed measured formation enthalpies by 0.07 eV per atom and volumes by 1% on average. Its competing phases and elements may have used one too. Put on one zero, their energies agreed within 0.13 meV per atom in nine of ten, but about one magnetic run in fifty ended in another state."}, "notes": ["A learned potential took the relaxation's first steps, and DFT finished it. No distortion of lower symmetry was looked for, except any that an order of spins or orbitals brings, so the crystal may be unstable against one.", "The hull is built from a list of measured and predicted phases of these elements, in the same method. Most of those were relaxed by a learned potential and then loosely by DFT, which in a few left the potential's cell as it was.", "In our tests the cohesive energies of 22 transition metals missed by 0.4 eV per atom on average, and a compound carries its elements' errors in proportion.", "A label such as O1 counts that element's sites, in the structure's order.", "The formation energy is relative to bcc Li, hcp Y (ferromagnetic in r²SCAN, unlike the real metal; the moments lower that metal by about 40 meV per Y atom), diamond Si and O₂ molecules.", "The gap in r²SCAN is typically 20 to 30% too narrow, by our tests."], "values": {"formation_energy_eV_per_atom": -3.269, "energy_above_hull_meV_per_atom": 0, "cohesive_energy_eV_per_atom": 6.37, "band_gap_eV": 5.87, "gap_is_direct": true, "least_direct_gap_eV": 5.87, "density_g_per_cm3": 3.76, "volume_Å3_per_atom": 11.85, "magnetic_order": "none", "dimensions_of_bonding": 3, "is_polar": false, "nearest_neighbours_Å": {"Si–O": 1.63, "Li–O": 1.92, "Y–O": 2.28}, "neighbours": {"Li": "5 O (4 at 1.92 to 2.07 and 1 at 2.68 Å) and 1 Li at 2.61 Å [distorted LiO₅ trigonal bipyramid]", "Y": "7 O at 2.28 to 2.41 Å", "Si": "4 O (2 at 1.63, 1 at 1.64 and 1 at 1.65 Å) [SiO₄ tetrahedron, angles 102 to 116°]", "O1": "1 Si at 1.63 Å, 2 Li at 1.92 and 2.07 Å and 1 Y at 2.31 Å", "O2 and O4": "1 Si at 1.64 to 1.65 Å, 1 Li at 1.97 to 2.04 Å and 2 Y at 2.29 to 2.41 Å", "O3": "1 Si at 1.63 Å, 2 Y at 2.28 Å and 1 Li at 2.68 Å"}, "shortest_distances_of_other_pairs_Å": {"Li–Si": 2.89, "Y–Si": 2.99, "Li–Y": 3.04, "Y–Y": 3.66, "Si–Si": 3.77}, "lowest_mixture_of_other_formulas": [{"formula": "Y2SiO5", "space_group": "C2/c", "share_of_atoms": 0.571, "formation_energy_eV_per_atom": -3.656, "structure_is_from": "the Materials Project"}, {"formula": "Li2SiO3", "space_group": "Cmc2_1", "share_of_atoms": 0.429, "formation_energy_eV_per_atom": -2.734, "structure_is_from": "the Materials Project"}], "energy_above_that_mixture_meV_per_atom": -8}, "structure": {"cell": {"a": 5.405, "b": 6.181, "c": 10.835, "beta": 113.59}, "sites": [["Li", "4e", 0.0799, 0.1337, 0.4305], ["Y", "4e", 0.4465, 0.6177, 0.6523], ["Si", "4e", 0.0947, 0.6512, 0.3588], ["O", "4e", 0.1843, 0.6633, 0.9747], ["O", "4e", 0.2252, 0.0713, 0.9447], ["O", "4e", 0.2312, 0.1402, 0.2236], ["O", "4e", 0.2393, 0.6613, 0.2518]], "relaxed_in": "r²SCAN", "before_relaxation": {"source": "a calculated one from the Materials Project", "space_group": "P2_1/c", "cell": {"a": 5.452, "b": 6.251, "c": 10.94, "beta": 113.62}, "sites": [["Li", "4e", 0.0815, 0.1341, 0.4299], ["Y", "4e", 0.4458, 0.616, 0.6526], ["Si", "4e", 0.0963, 0.6522, 0.3594], ["O", "4e", 0.1853, 0.6633, 0.9758], ["O", "4e", 0.2259, 0.0707, 0.9447], ["O", "4e", 0.23, 0.1415, 0.2243], ["O", "4e", 0.2424, 0.6628, 0.2528]]}}, "measured": ["The measured lowest 4f–5d absorption of dilute Ce³⁺ in this crystal is 3.55 eV (assessed by Dorenbos, Journal of Materials Chemistry C, 2023).", "The measured Stokes shift of dilute Ce³⁺ in this crystal is 0.44 eV (assessed by Dorenbos, Journal of Materials Chemistry C, 2023).", "The measured higher 5d–4f emission band of dilute Ce³⁺ in this crystal is 3.11 eV, from the absorption and Stokes shift (assessed by Dorenbos, Journal of Materials Chemistry C, 2023)."], "notes_on_the_results": {"notes": ["Through its 5 O, Li shares edges with 1 Li, 2 Y and 1 Si, and corners with 4 Y and 3 Si. Through its 7 O, Y shares edges with 2 Li, 3 Y and 2 Si, and corners with 4 Li and 3 Si. Through its 4 O, Si shares edges with 1 Li and 2 Y, and corners with 3 Li and 3 Y.", "Another structure of this formula, one built by analogy with a form of LiTmSiO₄, in space group Pnma, lies 16 meV per atom above the crystal.", "The relaxed crystal is itself among the listed phases, one from the Materials Project, and the Materials Project or the COD lists a sample in its space group.", "No moments survive from a start with parallel spins.", "The band gap is direct, at Γ."]}, "run_times": {"relaxation_and_ground_state": ["r²SCAN single point, 2 runs (28 atoms): 10 s (36 k-points, spin-polarised) and 14 s (120 k-points) on 16 vCPUs (AMD EPYC).", "r²SCAN relaxation (28 atoms, 36 k-points, 4 steps): 11 s on 16 vCPUs (AMD EPYC).", "r²SCAN single point with band energies (28 atoms, 30 k-points, bands at 93 k-points): 13 s on 16 vCPUs (AMD EPYC).", "r²SCAN single point with band energies (28 atoms, 30 k-points, bands at 5 k-points): 14 s on 4 vCPUs (AMD EPYC).", "Together these used 14 vCPU-minutes."]}}